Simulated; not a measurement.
{"material": "amorphous In₆₉Sn₂₁Zn₁₀ oxide", "nominal_atomic_percent": {"In": 27.01, "O": 60.86, "Sn": 8.22, "Zn": 3.91}, "how_its_cells_were_made": "The learned potential PET-MAD-S 1.6 cooled 6 melts of about 99 atoms (starting temperature 3300 to 4000 K) at 73 to 250 K/ps, with its pressure corrected to DFT's, to 45% of their starting temperature, and then to 300 K in a few ps. VASP, in r²SCAN+rVV10 without spin, then relaxed each glass's atoms and volume at 0 K. Springs kept the hot anions from pairing. So fast a quench leaves more disorder than a real glass has, and the composition may really crystallise or unmix.", "cell": "Number 2 of 6. One cell's values scatter about the glass's.", "atoms_in_the_cell": {"In": 28, "O": 62, "Sn": 8, "Zn": 4}, "structure": {"method": "A learned potential's quench, last relaxed in r²SCAN+rVV10 by our DFT code.", "cubic_cell_side_angstrom": 10.969, "positions_angstrom": {"In": [[4.72, 1.93, 8.0], [6.68, 1.44, 5.07], [1.57, 2.68, 8.85], [3.47, 0.74, 4.62], [4.11, 3.3, 0.48], [1.45, 5.6, 0.53], [5.65, 0.31, 1.97], [10.6, 10.7, 9.17], [9.16, 5.19, 10.59], [6.9, 5.9, 5.57], [7.8, 10.53, 7.57], [6.95, 8.45, 3.29], [9.12, 3.39, 4.59], [6.7, 3.53, 2.4], [0.04, 4.66, 6.33], [6.16, 6.46, 0.71], [10.24, 2.45, 0.46], [9.67, 8.11, 5.75], [1.83, 7.33, 6.74], [1.5, 2.85, 2.85], [2.41, 0.26, 0.07], [8.97, 2.9, 7.91], [7.3, 1.52, 10.34], [2.43, 10.36, 7.61], [1.22, 6.22, 3.76], [9.06, 6.1, 2.7], [5.39, 9.81, 9.8], [10.27, 7.63, 8.77]], "O": [[6.05, 9.04, 7.83], [4.3, 9.9, 3.89], [5.22, 7.7, 2.15], [6.2, 0.67, 8.74], [8.66, 1.28, 0.92], [7.81, 4.97, 1.2], [9.02, 9.23, 9.35], [10.94, 2.63, 5.36], [2.12, 4.78, 2.39], [8.54, 6.33, 9.1], [3.0, 7.24, 3.59], [5.2, 1.6, 3.58], [10.91, 3.76, 8.22], [8.69, 4.39, 6.43], [2.73, 2.68, 4.53], [10.09, 10.63, 4.2], [7.33, 10.46, 2.96], [10.75, 1.84, 2.45], [8.54, 7.44, 4.2], [0.66, 7.96, 4.96], [6.74, 10.53, 0.22], [0.91, 9.84, 10.6], [0.9, 8.9, 8.04], [6.55, 8.01, 10.21], [0.62, 1.46, 10.3], [9.71, 9.67, 1.43], [2.62, 6.45, 8.48], [8.0, 2.07, 3.45], [4.14, 0.26, 6.58], [10.69, 4.41, 0.76], [2.34, 7.59, 0.76], [3.2, 3.65, 7.55], [0.71, 0.85, 7.67], [5.86, 7.74, 4.94], [5.01, 5.12, 4.73], [3.33, 8.7, 6.54], [5.92, 2.18, 0.92], [4.07, 10.21, 1.04], [1.58, 0.0, 5.32], [5.07, 4.74, 1.75], [5.66, 5.82, 7.63], [2.03, 5.32, 5.65], [5.39, 2.77, 6.19], [6.72, 10.47, 5.73], [5.11, 3.47, 9.52], [2.8, 1.91, 1.4], [7.95, 7.37, 6.76], [1.62, 9.64, 2.33], [8.55, 3.27, 9.94], [10.88, 6.95, 10.61], [7.86, 7.55, 1.55], [8.88, 0.93, 8.84], [8.58, 1.56, 6.21], [10.96, 6.96, 2.22], [10.76, 6.62, 7.02], [3.42, 9.58, 9.41], [2.53, 4.22, 10.25], [3.08, 1.24, 9.18], [9.68, 9.99, 6.74], [7.61, 4.79, 3.86], [4.54, 6.32, 10.36], [10.45, 5.02, 4.13]], "Sn": [[3.72, 4.0, 5.63], [10.64, 0.69, 5.89], [9.17, 0.33, 2.58], [4.08, 5.1, 8.86], [0.39, 8.55, 1.04], [3.46, 8.72, 2.33], [5.09, 9.29, 5.92], [6.87, 7.23, 8.41]], "Zn": [[3.05, 7.76, 9.87], [0.91, 9.64, 4.09], [8.15, 9.08, 0.24], [4.33, 5.95, 3.12]]}}, "density": {"method": "The volume that VASP's r²SCAN+rVV10 gave after the learned potential's quench.", "known_error": "It was 4% from the measured density (root mean square) in 45 oxide glasses and dense films.", "g_per_cm3": 6.82}, "thermal_conductivity": {"method": "Calculated by the harmonic theory of Allen and Feldman, in r²SCAN+rVV10 without spin, by our plane-wave PAW DFT code. That relaxed the cell's atoms again at its volume, to 0.003 eV/Å, and found its force constants by perturbation theory, at 500 eV and Γ. They were interpolated to 4×4×4 wavevectors, with the long-ranged forces of the Born charges. A mode's diffusivity sums its couplings to the others by the heat flux, and we gave that sum's delta function a Gaussian's standard deviation of 0.97 meV, which is four spacings of the lower half of the modes. The modes have Bose–Einstein statistics, and the structure is frozen at every temperature. Anharmonicity, the long free paths of sound waves, any electrons' heat and a film's interfaces are left out.", "known_error": "It usually reads low, and it failed its check on films. For about 55 bulk oxide glasses at room temperature, it gave a median 0.8 of the measured value, and 0.65 to 1.1 for eight in ten. About a quarter of those were measured as diffusivities, which we multiplied by our own heat capacities. For 19 oxide and nitride films the median was 0.8 too, but that range was 0.5 to 1.6, and it predicted the changes between one laboratory's films no better than assuming none. In–Zn and In–Ga–Zn oxides read 0.45 to 0.75, and no oxide of Hf or Zr could be checked. Other temperatures are nearly unchecked, and the cold values can be much lower still, as Si₃N₄'s was at 100 K.", "at_300_k_w_per_m_k": 0.827, "along_x_y_and_z_at_300_k_w_per_m_k": [0.838, 0.807, 0.836], "by_temperature_w_per_m_k": {"100 K": 0.475, "150 K": 0.619, "200 K": 0.717, "250 K": 0.782, "300 K": 0.827, "400 K": 0.88, "500 K": 0.908, "600 K": 0.925}}, "dielectric_response": {"method": "Perturbation theory in r²SCAN+rVV10 by our DFT code, on a shifted 2×2×2 mesh, with the ions' part from the harmonic modes at Γ. One soft mode can dominate that part in a cell.", "known_error": "These weren't themselves checked against measurements. In 356 oxide cells both constants were a median 2% above those of a method in VASP, whose static constant erred by about 25% against measured oxides. That one was 1.6 to 1.8 times too high for five of nine films with much La or Zr, and only 0.4 to 0.6 of the four highest measured constants, those of Nb₂O₅, SrTa₂O₆, LaLuO₃ and a bismuth borate.", "electronic_dielectric_constant": 4.54, "static_dielectric_constant": 26.7, "mean_born_charges_e": {"In": 3.29, "O": -2.15, "Sn": 4.07, "Zn": 2.18}}, "notes_on_the_results": {"remarks": ["1 of the 6 melts showed Bragg peaks at first, and ended amorphous only when cooled again, faster."]}, "run_times": ["r²SCAN+rVV10 relaxation, perturbation theory with a field and Allen–Feldman sums in our DFT code (102 atoms): 711 s on 16 vCPUs (AMD EPYC)."]}